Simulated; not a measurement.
{"formula": "Bi2CuSbO6", "space_group": "P2_1/c", "property": "point defect", "of": {"defect": "Bi on Cu's site"}, "method": {"name": "HSE06 supercell at one k-point, with the atoms held where r²SCAN left them after a search in PBEsol, and corrected for its size", "program": "VASP 6.6.1, with our DFT code for the band gap and the permittivities, and pydefect 0.10.1 for the correction"}, "notes": ["Charges from +4 to 0 were calculated, in a supercell of 80 atoms whose images lie 11.1 Å apart. There, at one mean-value k-point, away from Γ, VASP relaxed 16 defect structures with PBEsol, and then, with r²SCAN, the best at each charge that the defect held. A relaxation stops, often at its first step in the second functional, once it is predicted to gain under 4 meV more in the first or 8 meV in the second, and that gain is counted. One that runs out of steps may have up to 50 meV left. The size correction (after Kumagai and Oba) uses a static permittivity of 26 to 196 by axis.", "Only the nearest neighbours are listed, so longer bonds may be left out.", "In such a compound of Bi, HSE06's gap may be too wide as well as too narrow, and the levels' depths err with it.", "The remaining notes are on the crystal's structure and ground state.", "r²SCAN binds monovalent Cu in oxides too weakly against divalent Cu and the metal, by about 0.1 eV for each Cu atom in our test against measurement. So it makes Cu₂O unstable against CuO and Cu, though the real one is stable.", "r²SCAN puts Cu's and Ag's filled d levels too high, so such a compound's gap is typically 0.8 to 1.5 eV too narrow, and can close.", "With spin–orbit coupling a gap in r²SCAN is usually too narrow, so it needn't be nearer the real one than the gap without."], "caution": "Some of these results are doubtful; see the notes after them.", "structure": {"cell": {"a": 5.828, "b": 6.482, "c": 9.003, "beta": 126.53}, "sites": [["Bi", "4e", 0.257, 0.0576, 0.756], ["Cu", "2a", 0, 0, 0], ["Sb", "2d", 0.5, 0, 0.5], ["O", "4e", 0.1549, 0.1194, 0.4582], ["O", "4e", 0.3316, 0.7179, 0.4405], ["O", "4e", 0.362, 0.0478, 0.2347]], "relaxed_in": "r²SCAN", "starting_structure": "a calculated one from the Alexandria database"}, "values": {"host_band_gap_eV": 2.88, "stable_charges": [2, 0], "further_charges_may_be_stable": true, "transition_levels": [{"charges": "+2/0", "above_valence_band_eV": 1.63, "below_conduction_band_eV": 1.24}]}, "ground_state": {"method": "r²SCAN", "program": "our DFT code", "energy_above_hull_meV_per_atom": 99, "magnetic_order": "none"}, "notes_on_the_results": {"notes": ["VASP then ran HSE06 on three of the defect's structures and on the perfect cell, with the atoms held. Those are the states that were stable in r²SCAN or might become so, and the hybrid hasn't tested any other charge. The valence-band top is the perfect cell's highest level, moved by r²SCAN's step from its k-point to the true top, and the gap of 2.9 eV is HSE06's by our DFT code. These values leave out spin–orbit coupling, which narrows the ground state's gap by 0.37 eV.", "As the Fermi level rises through the gap, the defect's charge goes from +2 to 0. (+2/0) lies 1.63 eV above the valence-band top and 1.24 eV below the conduction-band bottom. It takes more than one electron at once, but there the charge +1 lies 0.06 eV higher, so near that a negative U isn't shown. No negative state was found to be stable in the gap.", "Counting from the valence-band top, the study from r²SCAN's energies, in the same gap, has (+2/0) at 1.75 eV.", "At a charge of +2, it has 6 O at 2.25 to 2.48 Å, where Cu had 2 O at 1.92 Å. At a charge of 0, it has 4 O at 2.28 to 2.49 Å, where Cu had 2 O at 1.92 Å, and lies 0.3 Å off the site.", "No run was made at a negative charge, since the search stops where PBEsol shows no level of the defect's own for more electrons, so such a state isn't ruled out."], "on_the_method": {"known_error": "This sort of defect wasn't checked systematically, but donors' levels deeper than 0.1 eV were 0.3 eV from measured ones on average, and anion vacancies' 0.5 eV."}}, "run_times": {"this_property": ["Our DFT code, r²SCAN single point (20 atoms, 36 k-points): 15 s on 4 vCPUs (AMD EPYC).", "Our DFT code, HSE06 single point with band energies (20 atoms, 36 k-points, bands at 4 k-points): 81 s on 16 vCPUs (AMD EPYC).", "Our DFT code, r²SCAN single point with band energies (20 atoms, 80 k-points, bands at 4 k-points): 35 s on 4 vCPUs (Intel Xeon).", "Our DFT code, r²SCAN DFPT Γ-point phonons, permittivity and Born charges with their ground state (20 atoms, 54 k-points, further k-points of its own for the field's response): 2.1 min on 16 vCPUs (Intel Xeon).", "Our DFT code, r²SCAN DFPT Γ-point phonons with their ground state (20 atoms, 224 k-points): 2.3 min on 16 vCPUs (AMD EPYC).", "pydefect, finite-size charge corrections, 16 runs: 2 to 4 s each on 4 vCPUs (AMD EPYC), summing to 50 s.", "Its runs, timed or not, include those on the perfect crystal, and the semilocal search for the defect's structures."]}}